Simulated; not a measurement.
{"formula": "HfTe4Cl6", "space_group": "P-1", "property": "relaxed structure and formation energy", "method": {"name": "r²SCAN+rVV10", "program": "dft", "known_error": "On crystals of molecules or chains in our tests, it missed measured formation enthalpies by 0.07 eV per atom and volumes by 3% on average. Its competing phases and elements may have used any of our builds. Put on one zero, their energies agreed within 0.13 meV per atom in nine of ten, but about one magnetic run in fifty ended in another state."}, "notes": ["A learned potential took the relaxation's first steps, and DFT finished it. No distortion of lower symmetry was looked for, except any that an order of spins or orbitals brings, so the crystal may be unstable against one.", "The values with spin–orbit coupling rest on a further run, with no atom moved. All the others leave it out.", "The hull is built from a list of measured and predicted phases of these elements, in the same method. Most of those were relaxed by a learned potential and then loosely by DFT, which in a few left the potential's cell as it was.", "In our tests the cohesive energies of 22 transition metals missed by 0.4 eV per atom on average, and a compound carries its elements' errors in proportion.", "The cohesive energy is relative to free atoms, and not to free molecules.", "A label such as Te1 counts that element's sites, in the structure's order.", "The formation energy is relative to hcp Hf, trigonal Te and Cl₂ molecules.", "Our list of phases has no other structure of this formula, so none was compared."], "caution": "Some of these results are doubtful; see the notes after them.", "structure": {"cell": {"a": 6.672, "b": 6.707, "c": 8.035, "alpha": 73.62, "beta": 76.56, "gamma": 85.37}, "sites": [["Hf", "1a", 0, 0, 0], ["Te", "2i", 0.2731, 0.681, 0.451], ["Te", "2i", 0.4894, 0.5849, 0.7092], ["Cl", "2i", 0.122, 0.641, 0.1111], ["Cl", "2i", 0.211, 0.0178, 0.7001], ["Cl", "2i", 0.2814, 0.1317, 0.0803]], "relaxed_in": "r²SCAN+rVV10", "before_relaxation": {"source": "a measured one from the Crystallography Open Database", "space_group": "P-1", "cell": {"a": 6.776, "b": 6.833, "c": 7.88, "alpha": 73.93, "beta": 75.71, "gamma": 84.74}, "sites": [["Hf", "1a", 0, 0, 0], ["Te", "2i", 0.2774, 0.6808, 0.4581], ["Te", "2i", 0.4959, 0.5798, 0.7122], ["Cl", "2i", 0.1227, 0.6477, 0.1084], ["Cl", "2i", 0.2157, 0.0229, 0.6954], ["Cl", "2i", 0.27, 0.127, 0.0884]]}}, "values": {"formation_energy_eV_per_atom": -1.182, "energy_above_hull_meV_per_atom": 6, "cohesive_energy_eV_per_atom": 3.42, "band_gap_eV": 1.08, "gap_is_direct": true, "least_direct_gap_eV": 1.08, "density_g_per_cm3": 4.46, "volume_Å3_per_atom": 30.49, "magnetic_order": "none", "formation_energy_with_spin_orbit_eV_per_atom": -1.184, "band_gap_with_spin_orbit_eV": 1.12, "least_direct_gap_with_spin_orbit_eV": 1.12, "dimensions_of_bonding": 0, "is_polar": false, "nearest_neighbours_Å": {"Hf–Cl": 2.42, "Te–Te": 2.69}, "neighbours": {"Hf": "6 Cl (2 at 2.42, 2 at 2.46 and 2 at 2.47 Å) [HfCl₆ octahedron]", "Te1": "2 Te at 2.69 and 2.70 Å (90° apart)", "Te2": "2 Te at 2.69 and 2.70 Å (90° apart)", "Cl1": "1 Hf at 2.46 Å", "Cl2": "1 Hf at 2.47 Å", "Cl3": "1 Hf at 2.42 Å"}, "lowest_mixture_of_other_formulas": [{"formula": "HfTe6Cl6", "space_group": "Pbcm", "share_of_atoms": 0.591, "formation_energy_eV_per_atom": -1.01, "structure_is_from": "the Materials Project"}, {"formula": "HfTe2Cl5", "space_group": "C2/m", "share_of_atoms": 0.312, "formation_energy_eV_per_atom": -1.497, "structure_is_by_analogy": true}, {"formula": "HfTe2Cl12", "space_group": "Fdd2", "share_of_atoms": 0.097, "formation_energy_eV_per_atom": -1.27, "structure_is_by_analogy": true}], "energy_above_that_mixture_meV_per_atom": 6}, "measured": ["Measured at an unlisted temperature: a = 6.776 Å, b = 6.833 Å, c = 7.880 Å, α = 73.93°, β = 75.71° and γ = 84.74° (Beck and Schlitt, Chemische Berichte 128, 763, 1995; COD 1534915). The relaxed volume is 1.2% smaller. In the measured cell, the relaxed fractional coordinates put every atom within 0.09 Å of its measured place.", "Measured: volume 30.88 Å³/atom (diffraction)."], "notes_on_the_results": {"notes": ["The strongest bonds, judged by their lengths, form separate HfCl₆ and Te₄ groups, and the shortest contact between those is Te–Cl at 3.21 Å.", "No moments survive from a start with parallel spins.", "The band gap is direct, at the zone-boundary point k = (0.5, 0, 0). Here k is in the reciprocal axes of the conventional cell.", "In our tests on crystals of molecules, so narrow a gap in r²SCAN+rVV10 was typically 25 to 40% narrower than HSE06's."]}, "run_times": {"relaxation_and_ground_state": ["r²SCAN+rVV10 single point, 2 runs (11 atoms): 9 s (18 k-points) and 28 s (36 k-points, spin-polarised) on 4 vCPUs (Intel Xeon Platinum 8488C).", "r²SCAN+rVV10 relaxation, 2 runs (11 atoms): 17 s (120 k-points, 2 steps) and 18 s (36 k-points, 11 steps) on 16 vCPUs (Intel Xeon).", "r²SCAN+rVV10 single point with band energies, 2 runs (11 atoms, 36 k-points): 23 s (bands at 54 k-points) and 38 s (bands at 118 k-points) on 4 vCPUs (Intel Xeon).", "r²SCAN+rVV10+SOC single point with band energies (11 atoms, 18 k-points, bands at 13 k-points): 17 s on 16 vCPUs (Intel Xeon).", "Together these used 20 vCPU-minutes."]}}